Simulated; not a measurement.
{"material": "amorphous Ge₁₇Sn₁₄Se₆₉", "family": "selector and phase-change alloys", "design": {"base": "Se", "second": "Ge", "second_percent": 17, "third": "Sn", "third_percent": 14, "fourth": null, "fourth_percent": 0}, "nominal_atomic_percent": {"Ge": 17.0, "Se": 69.0, "Sn": 14.0}, "method": "One cell of this glass, which learned potentials quenched from the melt and DFT then relaxed. One cell's values scatter about the glass's. The melts were cooled under a load, which was chosen to bring six trial glasses near their measured densities. So fast a quench leaves more disorder than a real glass has, and the composition may really crystallise or unmix. VASP then calculated the cells in r²SCAN+rVV10 at one k-point, without spin. A cell counts as relaxed if no force is over 0.15 eV/Å. A learned potential proposes how the ions follow a strain or a field, and directions in which it slides are pinned. That can leave one cell's modulus a fifth too high. The moduli are Voigt's averages, an upper bound. Neighbours are counted within 0.4 Å of the sum of their covalent radii but not across four-membered rings, and their means are over the atoms. The mean bond length averages each kind of bond's median. The formation energy is from the elements' crystals and molecules, whose runs had their own cutoff and k-meshes, with no correction. The electrons' responses are plain r²SCAN's. The spectrum is of independent electrons on a finer mesh, with the empty bands raised by HSE06's shift. Tauc's line is fitted where α is 100,000 to 400,000 per cm. The index is at 1550 nm, from that spectrum alone. The index leaves out the defects' absorption, below the Tauc gap or under 0.25 eV in r²SCAN. A nearly gapless cell's index can be a fifth from the others'.", "check_against_measurements": {"summary": "Against measurements on chalcogenide films and glasses, this method's mean error, and its root-mean-square error in a change, were: density 3% low and 4% (32 cases, and 1 with no value); Young's modulus 14% low and 20% (32 cases); index 7% high and 11% (18 cases); dielectric constant κ 4% high and 24% (8 cases, and 2 with no value); Tauc gap 22% low and 29% (27 cases). Over amorphous materials of all sorts, they were 1% high and 2% for 50 bond lengths, and 1% high and 13% for 53 coordination numbers. Between like materials the Tauc gap did no better than predicting no change. There were too few cases to judge dielectric constant κ. No formation energy or thermal conductivity was compared.", "properties": {"density": {"bar": "met", "least_change_taken_as_resolved": "10%"}, "Young's modulus": {"bar": "missed, with an error in a change of 20%, against a bar of 13% and 44% for predicting no change", "least_change_taken_as_resolved": "22%"}, "refractive index": {"bar": "missed, with an error in a change of 11%, against a bar of 3.5% and 22% for predicting no change", "least_change_taken_as_resolved": "13%"}, "mean bond length": {"bar": "missed, with an error in a change of 2.7% among films, against a bar of 2% and 22% for predicting no change", "least_change_taken_as_resolved": "4%"}, "mean coordination number": {"bar": "missed, with an error in a change of 13% (15% among films), against a bar of 10% and 69% for predicting no change", "least_change_taken_as_resolved": "17%"}}, "failed": {"Tauc gap, between like materials": "an error in a change of 29%, against a bar of 9% and 24% for predicting no change"}}, "atoms_in_the_cell": {"Ge": 17, "Se": 69, "Sn": 14}, "density_g_per_cm3": 4.596, "youngs_modulus_gpa": 18.448, "mean_coordination": 2.68, "mean_bond_length_angstrom": 2.482, "formation_energy_ev_per_atom": -0.215, "static_dielectric_constant": 12.291, "refractive_index": 2.762, "tauc_gap_ev": 1.194, "bulk_modulus_gpa": 14.8, "shear_modulus_gpa": 7.138, "electronic_dielectric_constant": 7.255, "hse06_gap_between_levels_at_gamma_ev": 1.102, "failures": [], "structure_from_the_learned_potential": {"cubic_cell_side_angstrom": 14.394, "positions_angstrom": {"Ge": [[10.036, 7.763, 9.734], [12.751, 2.275, 1.543], [8.654, 6.784, 12.948], [10.663, 14.322, 8.389], [7.645, 3.507, 11.938], [8.975, 8.595, 3.973], [10.406, 2.662, 10.736], [11.197, 5.51, 1.166], [2.1, 11.353, 4.604], [4.036, 5.171, 1.847], [7.241, 13.251, 10.242], [5.589, 4.696, 5.074], [0.384, 11.321, 11.4], [2.794, 9.081, 10.484], [1.81, 8.247, 2.251], [9.344, 9.61, 0.419], [6.494, 0.436, 2.912]], "Se": [[4.166, 2.321, 7.716], [10.719, 9.926, 10.173], [1.196, 0.827, 1.162], [0.924, 5.975, 11.25], [11.227, 3.663, 2.703], [2.447, 10.547, 2.322], [1.026, 5.591, 7.407], [1.615, 3.734, 11.019], [1.887, 11.701, 13.238], [10.523, 6.35, 11.588], [3.491, 7.926, 8.503], [7.754, 8.812, 1.993], [4.646, 6.088, 9.391], [12.154, 4.162, 10.121], [8.37, 0.748, 1.489], [5.907, 2.402, 13.096], [0.531, 7.614, 0.399], [11.562, 8.769, 0.167], [11.847, 7.612, 2.18], [10.913, 6.802, 7.757], [0.403, 0.642, 11.985], [8.744, 13.877, 11.955], [4.616, 6.874, 5.508], [11.47, 0.54, 10.51], [6.918, 1.031, 5.093], [5.259, 0.116, 10.102], [9.602, 6.396, 4.378], [7.277, 4.366, 6.672], [9.54, 12.114, 4.821], [13.85, 4.236, 6.222], [14.138, 1.089, 3.042], [14.205, 3.607, 0.242], [8.355, 13.757, 8.141], [9.737, 3.062, 12.968], [12.596, 5.059, 13.683], [2.171, 4.336, 3.03], [10.79, 10.135, 4.238], [0.722, 7.792, 4.298], [8.892, 5.663, 0.65], [8.01, 9.072, 12.926], [5.991, 12.431, 3.124], [10.927, 1.735, 6.862], [11.761, 0.562, 0.113], [2.688, 13.636, 4.412], [4.627, 1.404, 1.883], [6.722, 10.98, 10.191], [3.487, 11.375, 9.825], [0.252, 1.011, 8.712], [6.169, 4.574, 2.763], [9.234, 11.959, 0.704], [4.066, 7.562, 1.78], [7.393, 8.986, 5.711], [0.827, 0.462, 6.519], [7.709, 7.801, 9.136], [6.732, 5.7, 12.108], [11.109, 13.713, 4.173], [5.518, 12.554, 13.788], [11.994, 12.406, 7.928], [8.288, 2.972, 9.692], [2.577, 1.031, 12.699], [3.552, 4.538, 14.011], [3.694, 3.191, 5.56], [12.706, 11.969, 12.171], [0.435, 9.033, 10.76], [14.249, 10.9, 5.215], [3.583, 10.259, 6.039], [13.687, 11.783, 1.574], [1.348, 12.357, 9.458], [4.031, 8.545, 12.423]], "Sn": [[8.535, 6.688, 6.787], [2.294, 5.912, 5.061], [3.553, 13.402, 1.721], [7.08, 0.231, 13.713], [5.155, 9.502, 3.94], [13.32, 13.19, 5.889], [2.404, 6.737, 13.256], [5.305, 13.238, 5.678], [12.902, 2.772, 8.143], [11.428, 12.839, 1.651], [2.949, 4.229, 8.915], [3.83, 13.217, 11.937], [14.178, 13.419, 13.947], [8.703, 10.481, 8.409]]}}, "structure_relaxed_by_dft": {"cubic_cell_side_angstrom": 14.447, "positions_angstrom": {"Ge": [[10.014, 7.799, 9.741], [12.777, 2.303, 1.514], [8.641, 6.773, 12.954], [10.726, 14.284, 8.239], [7.641, 3.54, 11.808], [9.169, 8.608, 4.011], [10.455, 2.704, 10.692], [11.138, 5.498, 1.172], [2.179, 11.467, 4.709], [3.988, 5.191, 2.086], [7.208, 13.224, 10.093], [5.597, 4.73, 5.25], [0.346, 11.289, 11.615], [2.746, 8.96, 10.694], [1.849, 8.302, 2.521], [9.521, 9.66, 0.308], [6.531, 0.587, 2.707]], "Se": [[4.508, 2.494, 8.065], [10.713, 9.973, 10.079], [1.23, 0.901, 1.078], [0.951, 6.026, 11.6], [11.159, 3.605, 2.655], [2.37, 10.637, 2.407], [0.823, 5.435, 7.483], [1.55, 3.755, 11.517], [1.92, 11.772, 13.375], [10.53, 6.386, 11.6], [3.382, 7.868, 8.677], [8.02, 8.988, 2.004], [4.258, 5.795, 9.275], [12.252, 4.179, 10.141], [8.338, 0.849, 1.192], [5.807, 2.387, 12.776], [0.568, 7.57, 0.688], [11.739, 8.785, 0.21], [11.814, 7.584, 2.216], [10.953, 6.78, 7.815], [0.308, 0.505, 11.999], [8.713, 14.001, 11.745], [4.631, 6.886, 5.635], [11.594, 0.613, 10.323], [6.982, 1.21, 4.875], [5.129, 14.333, 9.887], [9.786, 6.409, 4.427], [7.444, 4.333, 6.624], [9.235, 11.972, 4.566], [13.756, 4.123, 6.244], [14.264, 1.15, 2.964], [14.192, 3.725, 0.257], [8.393, 13.71, 8.013], [9.683, 3.017, 12.916], [12.525, 5.076, 13.736], [2.142, 4.296, 3.278], [10.824, 10.192, 4.673], [0.859, 7.861, 4.619], [8.834, 5.654, 0.593], [8.069, 9.077, 12.954], [6.029, 12.635, 3.024], [10.991, 1.763, 6.826], [11.839, 0.587, 0.038], [2.661, 13.79, 4.387], [4.598, 1.47, 1.719], [6.762, 10.942, 10.102], [3.399, 11.252, 9.919], [0.807, 1.51, 8.834], [6.118, 4.551, 2.922], [9.513, 12.019, 0.152], [4.077, 7.595, 1.977], [7.336, 8.843, 5.55], [1.547, 0.44, 6.857], [7.694, 7.773, 9.064], [6.721, 5.734, 12.039], [10.612, 13.758, 4.004], [5.523, 12.647, 13.763], [12.207, 12.549, 7.799], [8.394, 3.058, 9.574], [2.533, 0.981, 12.459], [3.586, 4.546, 14.297], [3.83, 3.136, 5.878], [12.714, 11.93, 12.377], [0.414, 8.959, 11.116], [0.123, 11.133, 5.709], [3.939, 10.487, 5.953], [13.645, 11.972, 1.747], [1.251, 12.219, 9.592], [4.088, 8.524, 12.591]], "Sn": [[8.6, 6.666, 6.8], [2.33, 5.861, 5.31], [3.525, 13.504, 1.675], [7.031, 0.275, 13.504], [5.316, 9.817, 3.764], [13.657, 13.677, 5.77], [2.459, 6.769, 13.576], [5.308, 13.522, 5.565], [12.954, 2.632, 8.245], [11.341, 12.988, 1.65], [2.493, 3.839, 9.1], [3.788, 13.179, 11.897], [14.216, 13.476, 14.092], [8.719, 10.469, 8.253]]}}, "run_times": ["melt and quench on a learned NEP in LAMMPS, and an anneal on PET-MAD-S 1.6, 6 runs (100 atoms): 1,146 to 1,347 s each on 4 vCPUs (AMD EPYC).", "r²SCAN+rVV10 relaxation in VASP, 6 runs (100 atoms): 515 to 937 s each on 16 vCPUs (AMD EPYC, Intel Xeon).", "r²SCAN response to a field in VASP, 4 runs (100 atoms): 1,128 to 2,707 s each on 16 vCPUs (AMD EPYC, Intel Xeon).", "r²SCAN+rVV10 force constants in VASP, 4 runs (100 atoms): 568 to 713 s each on 16 vCPUs (AMD EPYC, Intel Xeon).", "r²SCAN+rVV10 elastic constants in VASP, 6 runs (100 atoms): 695 to 1,497 s each on 16 vCPUs (AMD EPYC, Intel Xeon).", "HSE06 levels in VASP, 4 runs (100 atoms): 207 to 281 s each on 16 vCPUs (AMD EPYC).", "r²SCAN optical spectrum in VASP, 4 runs (100 atoms): 349 to 914 s each on 16 vCPUs (AMD EPYC, Intel Xeon)."]}